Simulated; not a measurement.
{"series": "Au adatoms on Si(100), with different endings", "what_changes": "the surface's ending", "about": "These values are gathered from the members' own records, and the series may have further members that aren't given here. A pair of members is compared in the methods that have both. The methods disagree on it if two put it in opposite orders, each by more than any stated margin, and it's otherwise too close to tell if one is within that margin. Signs are counted likewise. A percentage is null where the mean size is within the margin. Agreement between methods doesn't show that they're right.", "quantities": [{"quantity": "barrier for hopping, in the easiest direction, in eV"}, {"quantity": "barrier for hopping, in any other direction, in eV"}, {"quantity": "adsorption energy, in eV", "methods_and_checks": ["Plane-wave PAW in the DFT code. Sites and paths were searched on a learned potential that was corrected to each member's first method, and were converged in every semilocal one, while any hybrid's values are single points. An adsorption energy is from the clean slab and the free atom, and is negative where the atom binds. Against 26 measured adsorption energies of metal atoms, nearly all on metals, r²SCAN+rVV10's median error is 26% (0.53 eV; always guessing the measured median gives 15%), and it binds too strongly in 21. That misses our mark of 10%."], "members": [{"member": "Si(100)-(2×1), with one Cl on each dimer atom", "note": "Its own record lists a doubt.", "r²SCAN+rVV10": -1.965, "rev-vdW-DF2": -1.732, "PBEsol": -2.28, "HSE06+D3(BJ)": -1.742}, {"member": "Si(100)-(2×1), with one H on each dimer atom", "note": "Its own record lists a doubt. The search's lowest site opens no bond of the surface's caps. A separate start, with the atom inside one of the surface's bonds to H, ended with one Si–H bond open, 0.57 eV higher in r²SCAN+rVV10. That is only a local minimum, and other such structures, which can be far lower, weren't sought.", "r²SCAN+rVV10": -2.392, "rev-vdW-DF2": -2.145, "PBEsol": -2.321, "HSE06+D3(BJ)": -2.074}, {"member": "Si(100)-(2×1), with one OH and one H on each dimer, and every OH on the same side of the row", "note": "Its own record lists a doubt. The search's lowest site opens no bond of the surface's caps. A separate start, with the atom inside one of the surface's bonds to H, ended with one Si–H bond open, 0.43 eV higher in r²SCAN+rVV10. That is only a local minimum, and other such structures, which can be far lower, weren't sought.", "r²SCAN+rVV10": -2.438, "rev-vdW-DF2": -2.163, "PBEsol": -2.316, "HSE06+D3(BJ)": -2.074}, {"member": "bare Si(100), with buckled dimers (p(2×2))", "note": "Its own record lists a doubt.", "r²SCAN+rVV10": -3.75, "rev-vdW-DF2": -3.331, "PBEsol": -3.592, "HSE06+D3(BJ)": -3.392}], "agreement": {"margin": 0.02, "all methods": {"on_each_member's_sign": {"agree": 4, "disagree": 0}, "on_each_pair's_order": {"agree": 5, "disagree": 0, "too_close_to_tell": 1}}, "rev-vdW-DF2 against r²SCAN+rVV10": {"on_each_member's_sign": {"agree": 4, "disagree": 0}, "on_each_pair's_order": {"agree": 5, "disagree": 0, "too_close_to_tell": 1}, "mean_difference": 0.294, "mean_absolute_difference_as_percent_of_the_mean_size": 11.1, "mean_absolute_difference_in_changes_between_members_as_percent_of_their_mean_size": 10.8}, "PBEsol against r²SCAN+rVV10": {"on_each_member's_sign": {"agree": 4, "disagree": 0}, "on_each_pair's_order": {"agree": 5, "disagree": 0, "too_close_to_tell": 1}, "mean_difference": 0.009, "mean_absolute_difference_as_percent_of_the_mean_size": 6.3, "mean_absolute_difference_in_changes_between_members_as_percent_of_their_mean_size": 27.2}, "HSE06+D3(BJ) against r²SCAN+rVV10": {"on_each_member's_sign": {"agree": 4, "disagree": 0}, "on_each_pair's_order": {"agree": 5, "disagree": 0, "too_close_to_tell": 1}, "mean_difference": 0.316, "mean_absolute_difference_as_percent_of_the_mean_size": 12.0, "mean_absolute_difference_in_changes_between_members_as_percent_of_their_mean_size": 8.6}}}]}